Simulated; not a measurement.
{"formula": "In4GaSn4", "space_group": "P2/m", "property": "orbital make-up of the electronic states", "method": {"name": "r²SCAN, with Löwdin's projections of the states", "program": "our DFT code", "known_error": "In our tests on 61 crystals, our DFT code and VASP agreed within 0.05 eV on a centre and 1 point on a share nine times in ten, but another choice of orbitals often changes a share by 10 to 60% of itself, and typically moves a centre by 0.1 eV, or by 0.3 for an early metal's d and 0.7 for a metal's p."}, "notes": ["Our DFT code projects the states on free atoms' orbitals, made orthogonal by Löwdin's method, and our own script averages over energy, so counts and shares are approximate.", "A shell's centre is the mean energy of the middle 80% of its filled states, over all its element's atoms, and its marks are the means around their 10% and 90% points. Its count includes its share of the bonds, so a formally empty shell has one too.", "Energies are from the Fermi level, and states are counted down to −17 eV. A shell may have gaps between its marks, so its centre is a mean and needn't be a level. Weight in a distant band can pull a mark far out, and the centre too.", "Densities of states are of both spins, and are converged to about 5%, except beside narrow peaks and in dips. Those at the Fermi level are averaged over about 0.1 eV, so beside a steep edge they take in its tail.", "The rest of the states lies in shells that aren't named, such as most elements' outer s, or in no orbital, as between the atoms.", "These states are calculated without spin–orbit coupling, which would split In 5p and Sn 5p.", "The remaining notes are on the crystal's structure and ground state.", "r²SCAN puts grey tin, the reference for Sn, about 0.1 eV per atom too far below white tin, the metal (against the real difference in Mehl et al., arXiv:2010.07168). So a metal's formation energy can be about 0.1 eV too high for each Sn atom, as our fit to measured intermetallics also finds, with a wide scatter. That changes its energy above the hull only where elemental Sn is a competing phase."], "structure": {"cell": {"a": 3.215, "b": 8.965, "c": 8.301, "beta": 100.87}, "sites": [["In", "4o", 0.3319, 0.3319, 0.6676], ["Ga", "1a", 0, 0, 0], ["Sn", "2i", 0, 0.328, 0], ["Sn", "2m", 0.3621, 0, 0.6822]], "relaxed_in": "r²SCAN", "starting_structure": "a calculated one from the Alexandria database"}, "values": {"filled_shells": {"In 5s": {"electrons_per_atom": 1.2, "centre_eV": -4.96, "lower_mark_eV": -8.7, "upper_mark_eV": -1.4}, "In 5p": {"electrons_per_atom": 1.8, "centre_eV": -3.54, "lower_mark_eV": -8.5, "upper_mark_eV": -0.5}, "Ga 4s": {"electrons_per_atom": 1.4, "centre_eV": -5.42, "lower_mark_eV": -9.2, "upper_mark_eV": -1.6}, "Ga 4p": {"electrons_per_atom": 1.8, "centre_eV": -3.5, "lower_mark_eV": -8.8, "upper_mark_eV": -0.5}, "Sn 5s": {"electrons_per_atom": 1.5, "centre_eV": -6.71, "lower_mark_eV": -9.8, "upper_mark_eV": -2.3}, "Sn 5p": {"electrons_per_atom": 2.4, "centre_eV": -2.89, "lower_mark_eV": -7.6, "upper_mark_eV": -0.5}}, "states_at_the_fermi_level_per_eV_per_atom": 0.51, "mean_states_per_eV_per_atom_in_ranges_from_the_fermi_level": {"−1.5 to 0 eV": 0.51, "−0.3 to 0 eV": 0.49, "0 to 0.3 eV": 0.45, "0 to 1.5 eV": 0.43}, "shares_at_the_fermi_level_percent": {"Sn 5p": 42, "In 5p": 33, "Ga 4p": 8, "In 5s": 7, "Sn 5s": 6, "Ga 4s": 2, "the rest": 2}, "states_at_the_fermi_level_per_eV_per_atom_of_its_element": {"In 5s": 0.083, "In 5p": 0.38, "Ga 4s": 0.096, "Ga 4p": 0.37, "Sn 5s": 0.063, "Sn 5p": 0.48}}, "ground_state": {"method": "r²SCAN", "program": "our DFT code", "energy_above_hull_meV_per_atom": 83, "magnetic_order": "none"}, "notes_on_the_results": {"notes": ["Within 1.5 eV of the Fermi level the density of states, per eV and atom and averaged over about 0.1 eV, is highest (0.55) at −0.75 eV. Within 1.5 eV of the Fermi level it is lowest (0.40) at +1.05 eV.", "The remaining notes are on the crystal's structure and ground state.", "The crystal's relaxation began in space group P-1 with 9 atoms in the primitive cell, and ended within 0.03 Å of the higher symmetry of space group P2/m."]}, "run_times": {"this_property": ["Our DFT code, r²SCAN single point with density of states (9 atoms, 220 k-points, 1,344-point k-mesh for the density of states): 63 s on 16 vCPUs (AMD EPYC)."]}}